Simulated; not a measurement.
{"formula": "CaNiC2", "space_group": "Amm2", "property": "electric field gradients and quadrupole couplings", "method": {"name": "r²SCAN", "program": "our DFT code", "known_error": "In our tests on 74 crystals, 83 quadrupole couplings of various elements lay typically 10% from the measured ones, and within 25% four times in five, though small ones can be far off."}, "notes": ["The gradients are for atoms at rest. Vzz is the tensor's principal value of largest size. A coupling is the size of eQVzz/h, for the isotope's tabulated quadrupole moment Q (Stone, IAEA, INDC(NDS)-0833, 2021).", "The gradient at Ni is less sure than the known error says. In our repeats of gradients over 0.3 × 10²¹ V/m² that passed our other checks, our DFT code's and VASP's sizes differed by over a quarter at 17 of 48 sites of Ni and 12 of 44 of Ir, against 4% of all others."], "caution": "Some of these results are doubtful; see the notes after them.", "structure": {"cell": {"a": 3.673, "b": 4.517, "c": 6.001}, "sites": [["Ca", "2a", 0, 0, 0], ["Ni", "2b", 0.5, 0, 0.3803], ["C", "4e", 0.5, 0.147, 0.6899]], "relaxed_in": "r²SCAN", "starting_structure": "a calculated one from the Open Quantum Materials Database"}, "values": {"sites": {"Ca": {"Vzz_1e21_V_per_m2": -1.68, "asymmetry": 0.58, "Vzz_axis": "along a", "isotope": "43Ca", "quadrupole_coupling_size_MHz": 1.65, "highest_NQR_line_MHz": 0.342}, "Ni": {"Vzz_1e21_V_per_m2": 11.2, "asymmetry": 0.09, "isotope": "61Ni", "quadrupole_coupling_size_MHz": 43.9, "highest_NQR_line_MHz": 22.0}, "C": {"Vzz_1e21_V_per_m2": -4.14, "asymmetry": 0.65}}}, "ground_state": {"method": "r²SCAN", "program": "our DFT code", "energy_above_hull_meV_per_atom": 14, "magnetic_order": "none"}, "notes_on_the_results": {"notes": ["At Ni and C, a coarser mesh of k-points may change the gradient by up to a quarter, or by 0.04 × 10²¹ V/m² where it is small.", "The remaining notes are on the crystal's structure and ground state.", "The crystal lies 14 meV per atom above another structure of this formula, one from our own calculations in space group Cc.", "The ground state's bands, in r²SCAN, touch or overlap only slightly, and that functional can close a real gap."]}, "run_times": {"this_property": ["Our DFT code, r²SCAN single point with electric field gradients, 2 runs (4 atoms): 18 s (7,776 k-points) and 36 s (20,000 k-points) on 16 vCPUs (AMD EPYC)."]}}